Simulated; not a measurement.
{"formula": "MnRuSi", "space_group": "Pnma", "property": "magnetic ground state among collinear orders", "method": {"name": "r²SCAN", "program": "dft", "known_error": "On metals of V to Ni other than oxides and halides in our tests, it told rightly whether a magnet has a net moment or is an antiferromagnet in 82 of 96, made strong magnets' net moments 14% too large on average, and gave moments to 13 of 22 that have no magnetic order. Its competing phases and elements may have used any of our builds. Put on one zero, their energies agreed within 0.13 meV per atom in nine of ten, but about one magnetic run in fifty ended in another state."}, "notes": ["The moments are spins alone, and a site's is that within a sphere whose radius is about 0.4 of its atom's shortest bond.", "Plain r²SCAN's moments in the antiferromagnetic metals that we tested were about right where the measured ones are large, but 1 to 2 μB too high where those are about 2 μB or less. Plain r²SCAN also gives moments, small or large, to many metals that have no magnetic order.", "r²SCAN's large moments on Mn made several metals' volumes over 5% too large in our tests."], "caution": "Some of these results are doubtful; see the notes after them.", "structure": {"cell": {"a": 6.189, "b": 3.89, "c": 6.983}, "sites": [["Mn", "4c", 0.0217, 0.25, 0.1822], ["Ru", "4c", 0.1619, 0.25, 0.562], ["Si", "4c", 0.2813, 0.25, 0.8816]], "relaxed_in": "r²SCAN", "starting_structure": "a calculated one from the Alexandria database"}, "values": {"magnetic_order": "antiferromagnetic", "kind_of_order_is_decided_in_this_method": true, "net_moment_μB_per_formula_unit": 0.0, "site_moments_μB": {"Mn": [3.78, -3.78], "Ru": [0.09, -0.09], "Si": [0.05, -0.05]}, "list_of_orders": [{"order": "the ground state's order (spins opposed in none of the Mn–Mn pairs at 3.13 Å and all at 3.31 Å)", "energy_meV_per_magnetic_atom": -108}, {"order": "spins opposed in half of the Mn–Mn pairs at 3.13 Å and none at 3.31 Å", "energy_meV_per_magnetic_atom": -89}, {"order": "spins opposed in all of the Mn–Mn pairs at 3.13 Å and none at 3.31 Å", "energy_meV_per_magnetic_atom": -53}, {"order": "spins opposed in none of the Mn–Mn pairs at 3.13 Å and half at 3.31 Å", "energy_meV_per_magnetic_atom": -28}, {"order": "parallel spins", "energy_meV_per_magnetic_atom": 0}]}, "ground_state": {"method": "r²SCAN", "program": "dft", "energy_above_hull_meV_per_atom": 0}, "notes_on_the_results": {"notes": ["By their coarse meshes of k-points, the list's energies can be several meV off.", "The crystal's relaxation moved far from the starting structure.", "Spins are opposed in all of the Mn–Mn pairs at 3.21 Å and in none at 3.24 Å. The spins form alternating (010) layers, 1.9 Å apart.", "This is the lowest state found from 25 collinear starts. The list's distances and energies, per Mn, are from rougher runs with fewer k-points, on one structure close to the final one. With the two compared states relaxed and with the full k-points, this state lies 99 meV per Mn below parallel spins. The list leaves out further states, from −26 up."]}}